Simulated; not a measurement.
{"film": "W", "face": "W(110)", "precursor": "WCl6", "co_reactants": ["Al(CH3)3"], "about": "A calculated cycle of thermal atomic layer deposition (ALD), in growth on one face of the film itself, so it says nothing of nucleation on another material. Its values are calculated, and use a measurement only where they say so. The precursor and the process may never have been tried, and volatility wasn't calculated. * marks an adsorbed species, (g) a gas and (s) a solid. Formulas show which atoms are joined, and no multiple bonds.", "caveat": "In rev-vdW-DF2's tests of this slab with Cl, CO and an adatom, a finer k-mesh than the energies' moved an energy of adsorption by up to 0.04 eV (2.1%), a wider cell (where the site was the same) by 0.010 eV (0.5%), and more held layers by 0.02 eV (0.8%), where the percentages are of those energies' mean size.", "series": ["Thermal ALD on W(110) with Al(CH3)3, in which the metal's precursor changes", "Thermal ALD on W(110) from WCl6, in which the co-reactant changes", "Thermal ALD from WCl6 and Al(CH3)3, in which the film or its face changes"], "conditions": "WCl6 at 10 Pa for 2 s, then Al(CH3)3 at 100 Pa for 10 s, each followed by 5 s in vacuum. Single Al(CH3)3 units are in equilibrium with larger molecules, which are taken to land as such units with no barrier.", "method": {"slab": "The slab was cut from the crystal at rev-vdW-DF2's lattice (a = 3.172 Å), and is 6.7 Å thick, with its lowest 50% of atoms held.", "dft": "Plane-wave PAW DFT in our DFT code. Each adsorbed fragment and each step was calculated alone on a slab about 11 to 14 Å wide. Learned potentials proposed poses and paths, and rev-vdW-DF2 gave the structures and the adsorbates' harmonic vibrations. r²SCAN+rVV10, optB88-vdW and RPBE are single points on those. optB88-vdW is close kin to rev-vdW-DF2, so their agreement shows little. RPBE has no dispersion, and can leave a molecule unbound on those structures, which acts as a false barrier to its landing, so its kinetics means little for bulky precursors.", "network": "The steps were listed by rule: the loss of each ligand, the scissions of small fragments, chosen transfers of H and of ligands, and the ways to volatile products. A step outside that list may be faster. A metal complex or silane that any of our cycles doses is taken only in the pose in which it lands, even where a step makes it on the face. Some have a form that is lower by 0.2 to about 2 eV, so such a step can be far too slow. No step here joins C* to C2*, which can matter. The co-reactant by itself runs on all this cycle's steps, which depend on the precursor's ligands, so its own deposit, and whether growth counts as self-limited, can differ greatly between cycles on one face.", "rates": "Harmonic transition-state theory, on the adsorbates' own modes less a saddle's lowest, with those under 50 cm⁻¹ raised to that, and ideal gases with their full entropy. There's no tunnelling, and equivalent paths count once. Diffusion and a molecule's landing in its adsorbed state are assumed to have no barrier. An atom joins or leaves a solid, with no barrier, as a bare adatom. On a flat face a lone one usually lies well above the solid, so the last ligand may leave more easily at a real step or island. A metal atom can also do so with one of the face's O, as at a kink, and in a further run with one halogen. Either can give etching, which may or may not be real. Where DFT's layers of a compound film's own elements, or of Al or Zn, gather into islands, atoms also pass straight between those and the solids, which can speed etching as well as growth, though a step's values are a lone adatom's. Other atoms first have to leave theirs.", "simulation": "Our own mean-field rate equations, with 15 sites a nm² and nothing fitted to measurements, ran from the clean face for up to 100 cycles. Residues can go on building up for thousands, so even a growth that isn't marked as still changing may later fall, or stop. By-products never return, one with a metal, Si or B but no C or H leaves no faster than its vapour pressure in that functional allows (where it isn't also a reactant, and the calculated solids and 100 Pa of O2 can make it up; RPBE's is often many powers of ten above the others', and can give false etching), and the face keeps its structure. In a cycle, residues stay on top and block the face, and a solid that their chemical potentials favour is only noted. The precursor was also run by itself, on the steps that all its cycles on this face share, and once more with its metal's carbides, nitrides, oxides and phosphides free to grow and one atomic layer of the film within reach. Any carbon of its own can also become graphite, with no barrier, in a third such run, and in no other. In those three its own O, and its N except on a nitride, are crowded as its other fragments are. No other solid has a surface of its own, so the model can miss the growth of an oxide that ends a real window. The cycles ended sooner only where they repeated exactly, or were very slow to integrate. Any others are marked as still changing if their deposit varied by over 5% plus 0.005 atoms a nm² in the last 30, unless they swing. A swing's mean can depend on the time steps. Bare foreign adatoms that are under 1e-20 a site name no solid, unless the face also holds islands of them, or bare carbon chains.", "crowding": "A fragment's binding weakens as in DFT's layers of it, or of one with the same two or more atoms other than H, and steeply beyond the densest, which a small cell can make too sharp for a large ligand. Any other, and NH3, is raised by the layer's spreading pressure times its van der Waals footprint, and if it's volatile by at most its binding. Any attraction in DFT's layers is left out, unless single atoms gather into islands. A gas with a calculated vapour pressure counts as volatile above 1e-4 Pa, a sharp switch that can itself start or stop the growth. Only this cycle's own layers lend their curves, so another cycle on this face may crowd the same fragment differently. A molecule that may lie on top of the layer takes almost no room, so one that evaporates slowly can pile up past a layer. A metal complex's saddle is raised as its reactants are, and any other by the mean of its two sides. There are no hydrogen bonds between unlike species, so NH3 and H2O are hindered too much. In 5678 of our rev-vdW-DF2 calculations of a fragment or a saddle in a layer of another, made after this rule was chosen, the mean rise was 0.52 eV, and 0.80 eV by this rule, whose mean error was 0.50 eV (77% of the rises' mean size). 40% of those layers were of O, CO, Cl or F, and 75% on pure metals. A full layer can jam, since a step's products need their whole size in it, which can give a false lack of growth. Growth can be very sensitive to those sizes: making one residue 7% smaller cut one cycle's a hundredfold, and giving fragments that differ only in H their own sizes, in place of one, moved some onsets by over 200 K, in several functionals alike. The model also assumes that H crowds only H, that bare metal atoms crowd only each other, that a co-reactant's own O, N, halogen, Si, B, Al or Zn species crowd only each other (but for O beside a halide or oxide precursor), and that all the rest crowd each other. In DFT's layers those groups do crowd each other. The assumption stands in for a real layer's defects and for reactions on top of it, so the groups' amounts can add up to more than a real face holds. One further run has a single group."}, "checks_against_measurements": ["This model missed our pass mark against published processes (70% of each outcome right, and temperatures within 50 K, better than guessing their median and 75% in order). So did an earlier version, whose cases guided its changes. It ran at its own doses, on flat faces, and is fitted to no case, but wasn't built blind to any. Growth counted, self-limited or not, at any temperature that the paper tried, unless one foreign solid stayed favoured. The figures are rev-vdW-DF2's. Its new cases are too few for a pass. Of 6 processes that grew the metal, it grew it in 3, but all of those are just old cases with one more dose. In 6 that grew an oxide or a nitride, it grew no metal, but nothing else either. For 7 precursors, its temperatures of decomposition were a mean 219 K from the published ones (42% of the absolute temperature; +162 K with its sign), or 120 K (23%; +40 K) if their carbon can become graphite, against 85 K for guessing their median. Many of the published ones are only upper bounds, and one is disputed. On the old cases, which are no test of the changes, it grew the metal in 19 of the 24 that did (RPBE in 4, and rev-vdW-DF2 in 2 if every adsorbate crowds every other), and wrongly in 3 of the 11 that didn't. It was off by 78 K (16%; +58 K) in 18 lowest reported temperatures of growth, against 47 K for guessing, and by 267 K (50%; +255 K) in 8 of decomposition, or 126 K (24%; +37 K) with graphite, against 86 K. Temperatures outside 50 to 650 °C count as those ends, and without graphite 9 of the 15 precursors didn't decompose below 650 °C. Most of the processes that grew the metal burn the ligands of Ru, Rh or Ir, and none confirms the model's growth from a chloride, or of a silicide or an aluminide.", "The model also missed our pass mark on published processes for Co, Cu, Ni, Pt, W and four nitrides, with no silicide or aluminide among them. They were listed beforehand, but the model was then changed after runs on closely related cycles, and a few weren't calculated. In rev-vdW-DF2 it grew the metal in 13 of 15 that did (7 if every adsorbate crowds every other, and 4 in RPBE), though two of those were only a Cu precursor's own decomposition. The count stayed at 13 until more of nitrogen's steps were added, which made it 14, but that came after these results had been seen, so the gain is no test. It grew the metal in just 2 of 12 more that had been set aside as poorer tests. It grew a conducting nitride in 2 of 10 that did, and only from 450 °C. Of 28 that gave an oxide, another nitride or nothing, it wrongly grew the conductor in 11 (4 with that crowding), and nothing in 14. With O₂ or O₃ as the only co-reactant, all 12 processes of Co, Cu, Ni and W really gave oxides, but it gave the metal in 7. It was off by a mean 122 K (23% of the absolute temperature; +89 K with its sign) in 11 lowest reported temperatures of growth, most of all on the nitrides, against 79 K for guessing their median. In 11 temperatures of decomposition, many only bounds and none on Cu or Ni, it was off by 264 K (51%; +264 K), or 135 K (26%; +84 K) with graphite, against 66 K. Those figures count as 650 °C the 2 that didn't grow below that, and the 7 that didn't decompose (1 with graphite).", "Against the tabulated enthalpies of 26 whole reactions of 12 precursors (halides, carbonyls and RuO₄), for each molecule of precursor, the mean absolute error was 1.57 eV (47% of the mean size) in rev-vdW-DF2, 1.59 (47%) in r²SCAN+rVV10, 1.94 (57%) in optB88-vdW and 1.76 (52%) in RPBE. Every one was too far uphill in every method, so the methods' spread doesn't show this error. VASP repeated three of them in all but RPBE, and was a further 0.05 to 0.36 eV uphill (2% to 13% of the error). In rev-vdW-DF2, 93 differences between them of over 0.3 eV (5.1 on average) were 15% off, and 95% had the right sign. So rev-vdW-DF2 missed our pass mark (0.5 eV and 15%). For 3 that burn two precursors' ligands, the mean absolute error was 5.53 eV (8.9% of the mean size) in rev-vdW-DF2, 4.46 (7.1%) in r²SCAN+rVV10, 5.67 (9.1%) in optB88-vdW and 4.88 (7.8%) in RPBE. So rev-vdW-DF2 missed our pass mark (the same).", "Against 15 barriers of small molecules on Ru, Rh, Ir and NiAl, derived from measurements (three are those of functionals that match molecular beams, one of them RPBE), the mean absolute error was 0.41 eV (46% of the mean size) in rev-vdW-DF2, 0.50 (55%) in r²SCAN+rVV10, 0.35 (39%) in optB88-vdW and 0.16 (18%) in RPBE. On average rev-vdW-DF2 put the 7 from the gas 0.56 eV (77%) too low, the 5 splittings on the surface 0.29 eV (31%) too low and the 3 recombinations 0.28 eV (22%) too high. In rev-vdW-DF2, 29 differences between them of over 0.2 eV (0.87 on average) were 58% off, and 86% had the right sign. So rev-vdW-DF2 missed our pass mark (0.2 eV and 25%, with differences under 50% off and 85% right in sign). RPBE met it. Trends between faces are barely tested. No measured case had a halogen, a precursor or a large ligand, or was on Mo or a silicide.", "Against 9 binding energies of H, O and small molecules on Ru, Rh and Ir, derived from measurements, the mean absolute error was 0.33 eV (29% of the mean size) in rev-vdW-DF2, 0.49 (43%) in r²SCAN+rVV10, 0.33 (29%) in optB88-vdW and 0.29 (25%) in RPBE. In rev-vdW-DF2, all of them were too strong. RPBE's error is mostly that of NH₃ and two alkanes, which it binds too weakly or not at all. In rev-vdW-DF2, 7 differences between them of over 0.2 eV (0.61 on average) were 25% off, and 100% had the right sign. So rev-vdW-DF2 missed our pass mark (0.2 eV and 25%, with differences under 50% off and 85% right in sign). Trends between faces are barely tested. No measured case had a halogen, a precursor or a large ligand, or was on Mo or a compound."], "this_network": {"fragments": 40, "steps": {"with a saddle": 45, "with no saddle on their lowest proposed path": 6, "with an estimated top": 8, "dropped, since a fragment of theirs falls apart by itself": 2}, "layers": 10}, "how_steps_are_given": "Each functional's list is the reaction energy and the barrier (electronic, in eV), and log10 of the rate constant per second at 200, 300 and 400 °C. All are for the bare face, and count from reactants that lie apart, so crowding changes them. A rate is the constant times each reactant's coverage, and a landing's is for one site at its dose's pressure. The bonds and the prefactor are rev-vdW-DF2's, and the prefactor goes with the electronic barrier at 300 °C. The lists of fastest steps rank only scissions, chosen transfers and desorption, and not additions or most other reverse steps, which may be faster.", "cycle": {"simulation": "rev-vdW-DF2's at 400 °C", "outcome": "no growth of W, with solid C favoured", "route": "A closed route for one unit of film, which doesn't run at any useful rate. It's pieced together from the commonest steps in any of that simulation's cycles, with a preference for taking up a co-reactant and for ordinary by-products.", "net": {"reaction": "WCl6(g) + 2 Al(CH3)3(g) → W(s) + 2 AlCl3(g) + 3/2 C2H4(g) + 3 CH4(g)", "electronic energy, and free energy at 200, 300 and 400 °C with each gas at 1 bar, in eV": {"rev-vdW-DF2": [-5.22, -7.07, -7.44, -7.8], "r²SCAN+rVV10": [-5.53, -7.38, -7.75, -8.12], "optB88-vdW": [-5.06, -6.9, -7.28, -7.64], "RPBE": [-5.6, -7.45, -7.82, -8.18]}, "agreement": "The functionals agree on the sign at 300 °C, where they differ by up to 0.54 eV, or 7% of its mean size.", "by_other_methods": {"about": "Enthalpy at 298 K, partly from measurement. The gases and the solid's free atoms are in each method, in Gaussians, with rev-vdW-DF2's vibrations. The atoms condense by their elements' measured enthalpies of sublimation (CRC Handbook, 2000), and a compound forms from its elements in rev-vdW-DF2. It has no spin–orbit coupling, whose lowering of a heavy atom would put deposition further downhill. No rate or simulation uses it. Against the tabulated enthalpies of 12 reductions of gaseous halides and oxides by H₂, the mean absolute error was 0.46 eV (20% of the mean size) in ωB97M-V, 0.55 (23%) in ωB97M(2) and 0.35 (15%) in CCSD(T). So ωB97M-V missed our pass mark (0.5 eV and 15%). On the 26 reactions by which the slabs' methods were checked, the mean absolute error was 0.72 eV (21% of the mean size) in ωB97M-V, 0.85 (25%) in ωB97M(2) and 0.32 (9.4%) in CCSD(T). On the 3 that burn ligands, the mean absolute error was 1.68 eV (2.7% of the mean size) in ωB97M-V, 1.68 (2.7%) in ωB97M(2) and 0.32 (2.1%) in CCSD(T) (on the 1 that gave a value). No scored case had Rh or Ir.", "enthalpy_at_25_°C_eV": {"CCSD(T)": -6.8, "ωB97M-V": -6.88, "ωB97M(2)": -6.14}}}, "doses": [{"dose": "WCl6", "sum": "WCl6(g) → W(s) + 6 Cl*", "steps": [{"step": "WCl6(g) → WCl6*", "rev-vdW-DF2": [-3.15, 0.0, 3.6, 3.6, 3.5], "r²SCAN+rVV10": [-3.8, 0.0, 3.6, 3.6, 3.5], "optB88-vdW": [-3.18, 0.0, 3.6, 3.6, 3.5], "RPBE": [-1.64, 0.0, 3.6, 3.6, 3.5]}, {"step": "WCl6* → WCl5* + Cl*", "rev-vdW-DF2": [-3.97, 0.14, 11.3, 11.6, 11.7], "r²SCAN+rVV10": [-4.12, 0.13, 11.4, 11.7, 11.8], "optB88-vdW": [-3.73, 0.11, 11.7, 11.9, 12.0], "RPBE": [-3.22, 0.0, 13.0, 13.1, 13.0], "bonds_at_the_saddle": "W–Cl 3.34 Å", "log10_prefactor": 12.8}, {"step": "WCl5* → WCl4* + Cl*, with no saddle by assumption", "note": "Many starts of WCl5* fell apart as they relaxed on the learned potential PET-MAD, so the simulation lets it split and rejoin with no saddle, beside any path that has one. DFT didn't test that.", "reaction_energy_eV": {"rev-vdW-DF2": -0.87, "r²SCAN+rVV10": -0.96, "optB88-vdW": -0.84, "RPBE": -0.74}}, {"step": "WCl4* → WCl3* + Cl*", "note": "In DFT further bonds parted beyond its top.", "rev-vdW-DF2": [-0.52, 0.02, 12.6, 12.6, 12.6], "r²SCAN+rVV10": [-0.58, 0.0, 12.8, 12.8, 12.8], "optB88-vdW": [-0.53, 0.03, 12.5, 12.5, 12.6], "RPBE": [-0.84, 0.07, 12.1, 12.2, 12.3], "bonds_at_the_saddle": "W–Cl 2.79 Å", "log10_prefactor": 12.8}, {"step": "WCl3* → WCl2* + Cl*", "rev-vdW-DF2": [-0.89, 0.41, 8.5, 9.3, 9.8], "r²SCAN+rVV10": [-1.0, 0.43, 8.3, 9.1, 9.6], "optB88-vdW": [-0.84, 0.41, 8.5, 9.3, 9.8], "RPBE": [-0.68, 0.56, 6.9, 7.9, 8.6], "bonds_at_the_saddle": "W–Cl 2.46 Å", "log10_prefactor": 12.8}, {"step": "WCl2* → WCl* + Cl*", "rev-vdW-DF2": [0.08, 0.74, 5.3, 6.7, 7.7], "r²SCAN+rVV10": [-0.05, 0.8, 4.7, 6.2, 7.3], "optB88-vdW": [0.09, 0.75, 5.3, 6.7, 7.7], "RPBE": [-0.1, 0.79, 4.8, 6.3, 7.3], "bonds_at_the_saddle": "W–Cl 3.09 Å", "log10_prefactor": 13.2}, {"step": "WCl* → W* + Cl*", "rev-vdW-DF2": [-0.03, 0.47, 7.5, 8.4, 9.0], "r²SCAN+rVV10": [-0.03, 0.55, 6.6, 7.6, 8.3], "optB88-vdW": [0.03, 0.49, 7.3, 8.2, 8.8], "RPBE": [0.32, 0.77, 4.3, 5.7, 6.7], "bonds_at_the_saddle": "W–Cl 2.92 Å", "log10_prefactor": 12.5}, {"step": "W* → W(s)", "reaction_energy_eV": {"rev-vdW-DF2": -1.3, "r²SCAN+rVV10": -1.36, "optB88-vdW": -1.22, "RPBE": -1.2}}]}, {"dose": "Al(CH3)3", "sum": "2 Al(CH3)3(g) + 6 Cl* → 2 AlCl3(g) + 3/2 C2H4(g) + 3 CH4(g)", "steps": [{"step": "Al(CH3)3(g) → Al(CH3)3*", "times": "2", "rev-vdW-DF2": [-1.88, 0.0, 5.0, 4.9, 4.9], "r²SCAN+rVV10": [-2.29, 0.0, 5.0, 4.9, 4.9], "optB88-vdW": [-1.76, 0.0, 5.0, 4.9, 4.9], "RPBE": [-0.6, 0.0, 5.0, 4.0, 3.3]}, {"step": "Al(CH3)3* → Al(CH3)2* + CH3*", "times": "2", "rev-vdW-DF2": [-0.66, 0.05, 12.3, 12.4, 12.5], "r²SCAN+rVV10": [-0.7, 0.08, 11.9, 12.2, 12.3], "optB88-vdW": [-0.6, 0.02, 12.6, 12.7, 12.8], "RPBE": [-0.79, 0.0, 13.0, 13.1, 13.1], "bonds_at_the_saddle": "Al–C 2.16 Å", "log10_prefactor": 12.9}, {"step": "Al(CH3)2* → Al(CH3)* + CH3*", "times": "2", "note": "Its lowest proposed path had no saddle. Any further barrier is the height of a pose on that path over the lowest one.", "rev-vdW-DF2": [-0.77, 0.0, 13.0, 13.1, 13.1], "r²SCAN+rVV10": [-0.89, 0.0, 13.0, 13.1, 13.1], "optB88-vdW": [-0.66, 0.0, 13.0, 13.1, 13.1], "RPBE": [-0.68, 0.0, 13.0, 13.1, 13.1], "log10_prefactor": 13.1}, {"step": "CH3* → CH2* + H*", "times": "3", "rev-vdW-DF2": [-0.43, 0.58, 8.4, 9.3, 10.0], "r²SCAN+rVV10": [-0.52, 0.62, 8.0, 8.9, 9.6], "optB88-vdW": [-0.39, 0.6, 8.1, 9.1, 9.7], "RPBE": [-0.39, 0.62, 8.0, 9.0, 9.7], "bonds_at_the_saddle": "C–H 1.69 Å", "log10_prefactor": 14.4}, {"step": "Al(CH3)* + H* → Al* + CH4*", "times": "2", "rev-vdW-DF2": [0.79, 1.96, -7.9, -4.2, -1.7], "r²SCAN+rVV10": [0.98, 2.1, -9.3, -5.4, -2.7], "optB88-vdW": [0.75, 2.0, -8.3, -4.6, -2.0], "RPBE": [0.78, 2.04, -8.6, -4.9, -2.2], "bonds_at_the_saddle": "Al–C 2.14 Å, C–H 1.49 Å", "log10_prefactor": 13.0}, {"step": "2 CH2* → C2H4*", "times": "3/2", "rev-vdW-DF2": [0.39, 1.2, -0.6, 1.7, 3.3], "r²SCAN+rVV10": [0.46, 1.28, -1.5, 1.0, 2.7], "optB88-vdW": [0.36, 1.17, -0.4, 1.9, 3.5], "RPBE": [0.34, 1.18, -0.4, 1.9, 3.5], "bonds_at_the_saddle": "C–C 2.13 Å", "log10_prefactor": 12.2}, {"step": "C2H4* → C2H4(g)", "times": "3/2", "rev-vdW-DF2": [1.88, 1.88, -3.1, 0.4, 2.8], "r²SCAN+rVV10": [2.23, 2.23, -6.9, -2.7, 0.2], "optB88-vdW": [1.7, 1.7, -1.3, 1.9, 4.1], "RPBE": [1.05, 1.05, 5.6, 7.6, 9.0], "log10_prefactor": 16.9}, {"step": "CH3* + H* → CH4*", "rev-vdW-DF2": [0.86, 1.56, -2.5, 0.6, 2.7], "r²SCAN+rVV10": [1.15, 1.82, -5.2, -1.7, 0.7], "optB88-vdW": [0.69, 1.47, -1.5, 1.3, 3.3], "RPBE": [0.42, 1.4, -0.8, 2.0, 3.9], "bonds_at_the_saddle": "C–H 1.50 Å", "log10_prefactor": 14.3}, {"step": "CH4* → CH4(g)", "times": "3", "rev-vdW-DF2": [0.12, 0.12, 11.3, 11.3, 11.3], "r²SCAN+rVV10": [0.15, 0.15, 11.0, 11.0, 11.1], "optB88-vdW": [0.15, 0.15, 10.9, 11.0, 11.0], "RPBE": [-0.07, 0.0, 13.0, 13.0, 12.7], "log10_prefactor": 12.4}, {"step": "Al* + Cl* → AlCl*", "times": "2", "note": "Its top is the highest of several saddles.", "rev-vdW-DF2": [0.16, 0.56, 7.0, 8.1, 8.8], "r²SCAN+rVV10": [0.2, 0.69, 5.6, 6.9, 7.8], "optB88-vdW": [0.08, 0.55, 7.2, 8.2, 8.9], "RPBE": [-0.25, 0.58, 6.9, 8.0, 8.7], "bonds_at_the_saddle": "Al–Cl 2.56 Å", "log10_prefactor": 13.0}, {"step": "AlCl* + Cl* → AlCl2*", "times": "2", "rev-vdW-DF2": [0.63, 0.67, 5.9, 7.1, 8.0], "r²SCAN+rVV10": [0.74, 0.79, 4.6, 6.0, 7.1], "optB88-vdW": [0.59, 0.61, 6.5, 7.6, 8.4], "RPBE": [0.81, 0.81, 4.2, 5.7, 6.9], "bonds_at_the_saddle": "Al–Cl 2.55 Å", "log10_prefactor": 13.0}, {"step": "AlCl2* + Cl* → AlCl3*, with no saddle by assumption", "times": "2", "note": "Many starts of AlCl3* fell apart as they relaxed on the learned potential PET-MAD, so the simulation lets it split and rejoin with no saddle, beside any path that has one. DFT didn't test that.", "reaction_energy_eV": {"rev-vdW-DF2": 0.33, "r²SCAN+rVV10": 0.37, "optB88-vdW": 0.22, "RPBE": 0.01}}, {"step": "AlCl3* → AlCl3(g)", "times": "2", "rev-vdW-DF2": [2.45, 2.45, -9.1, -4.7, -1.7], "r²SCAN+rVV10": [2.73, 2.73, -12.1, -7.2, -3.8], "optB88-vdW": [2.43, 2.43, -8.8, -4.5, -1.5], "RPBE": [1.43, 1.43, 1.9, 4.3, 6.0], "log10_prefactor": 16.9}]}]}, "competing_reactions": {"fastest_steps_of_each_reactant_and_ligand": {"WCl6*": [{"step": "WCl6* → WCl4* + 2 Cl*, with no saddle by assumption", "note": "Many starts of WCl6* fell apart as they relaxed on the learned potential PET-MAD, so the simulation lets it split and rejoin with no saddle, beside any path that has one. DFT didn't test that.", "reaction_energy_eV": {"rev-vdW-DF2": -4.83, "r²SCAN+rVV10": -5.08, "optB88-vdW": -4.57, "RPBE": -3.95}}, {"step": "WCl6* + Al(CH3)2* → WCl5* + Al(CH3)2Cl*", "note": "Its lowest proposed path had no saddle. Any further barrier is the height of a pose on that path over the lowest one. In DFT further bonds parted beyond its top.", "rev-vdW-DF2": [-3.63, 0.0, 12.5, 12.6, 12.6], "r²SCAN+rVV10": [-3.71, 0.14, 10.8, 11.2, 11.4], "optB88-vdW": [-3.48, 0.0, 13.0, 13.1, 13.1], "RPBE": [-2.91, 0.03, 12.0, 12.1, 12.2], "log10_prefactor": 12.6}, {"step": "WCl6* + Al* → WCl5* + AlCl*", "note": "In DFT further bonds parted beyond its top.", "rev-vdW-DF2": [-3.81, 0.0, 12.6, 12.6, 12.5], "r²SCAN+rVV10": [-3.92, 0.02, 12.0, 12.1, 12.1], "optB88-vdW": [-3.65, 0.0, 13.0, 13.0, 12.9], "RPBE": [-3.47, 0.01, 12.2, 12.2, 12.2], "bonds_at_the_saddle": "W–Cl 2.28 Å, Cl–Al 6.18 Å", "log10_prefactor": 12.6}, {"step": "WCl6* → WCl6(g)", "rev-vdW-DF2": [3.15, 3.15, -17.0, -11.4, -7.4], "r²SCAN+rVV10": [3.8, 3.8, -24.0, -17.1, -12.3], "optB88-vdW": [3.18, 3.18, -17.4, -11.7, -7.7], "RPBE": [1.64, 1.64, -1.0, 1.9, 3.8], "log10_prefactor": 16.3}], "Al(CH3)3*": [{"step": "Al(CH3)3* → Al(CH3)2* + CH3*", "values": "as above"}, {"step": "Al(CH3)3* → Al(CH3)3(g)", "rev-vdW-DF2": [1.88, 1.88, -0.7, 2.8, 5.2], "r²SCAN+rVV10": [2.29, 2.29, -5.1, -0.9, 2.1], "optB88-vdW": [1.76, 1.76, 0.6, 3.8, 6.1], "RPBE": [0.6, 0.6, 12.9, 13.1, 13.1], "log10_prefactor": 19.3}], "CH3*": [{"step": "CH3* → CH2* + H*", "values": "as above"}, {"step": "CH3* → CH3(g)", "rev-vdW-DF2": [2.71, 2.71, -11.5, -6.5, -3.1], "r²SCAN+rVV10": [2.76, 2.76, -11.9, -6.9, -3.4], "optB88-vdW": [2.58, 2.58, -10.0, -5.3, -2.1], "RPBE": [2.09, 2.09, -4.8, -1.1, 1.5], "log10_prefactor": 17.3}]}, "the_precursor_alone": {"about": "One dose and purge of the precursor on the clean face at 400 °C, in rev-vdW-DF2's simulation.", "gases_given_off_less_taken_up_per_nm2": {"WCl6(g)": -16, "WCl5(g)": 14, "Cl2(g)": 6.8, "WCl4(g)": 0.17}, "left_on_each_nm2": {"Cl*": 10}, "doubt": "For its gases to leave at 400 °C, the model's crowding has to weaken their binding: WCl5's by at least 3.1 eV and Cl2's by at least 3.4 eV. On a real face they may stay, or react in another way.", "one_of_its_routes": "WCl6(g) → WCl5(g) + 1/2 Cl2(g)", "steps": [{"step": "WCl6(g) → WCl6*", "values": "as above"}, {"step": "WCl6* → WCl5* + Cl*", "values": "as above"}, {"step": "WCl5* → WCl5(g)", "rev-vdW-DF2": [5.7, 5.7, -41.7, -31.3, -24.0], "r²SCAN+rVV10": [6.14, 6.14, -46.4, -35.2, -27.3], "optB88-vdW": [5.54, 5.54, -40.0, -29.9, -22.8], "RPBE": [3.6, 3.6, -19.3, -12.8, -8.3], "log10_prefactor": 18.8}, {"step": "2 Cl* → Cl2(g)", "times": "1/2", "note": "No minimum was found for Cl2*, whose pieces stand for it.", "rev-vdW-DF2": [5.7, 5.7, -43.9, -33.5, -26.2], "r²SCAN+rVV10": [6.27, 6.27, -50.1, -38.6, -30.5], "optB88-vdW": [5.64, 5.64, -43.4, -33.0, -25.8], "RPBE": [4.76, 4.76, -34.0, -25.3, -19.2], "log10_prefactor": 16.6}]}, "by_thermodynamics": {"about": "Each reactant's most favourable overall reaction by itself or with the film, whatever its rate, among the calculated solids and this network's gases, by rev-vdW-DF2's free energy at 300 °C.", "WCl6": {"reaction": "W(s) + WCl6(g) → 2 WCl3(s)", "electronic energy, and free energy at 200, 300 and 400 °C with each gas at 1 bar, in eV": {"rev-vdW-DF2": [-1.17, -0.21, -0.03, 0.16], "r²SCAN+rVV10": [-1.44, -0.48, -0.29, -0.11], "optB88-vdW": [-1.47, -0.51, -0.32, -0.14], "RPBE": [0.65, 1.61, 1.8, 1.98]}, "agreement": "The functionals disagree on the sign at 300 °C, where they differ by up to 2.12 eV, or 348% of its mean size."}, "Al(CH3)3": {"reaction": "13/4 W(s) + Al(CH3)3(g) → 1/4 WAl4(s) + 3 WC(s) + 9/2 H2(g)", "electronic energy, and free energy at 200, 300 and 400 °C with each gas at 1 bar, in eV": {"rev-vdW-DF2": [-0.54, -2.71, -3.0, -3.29], "r²SCAN+rVV10": [-0.1, -2.28, -2.56, -2.85], "optB88-vdW": [-0.28, -2.45, -2.74, -3.03], "RPBE": [0.83, -1.34, -1.63, -1.92]}, "agreement": "The functionals agree on the sign at 300 °C, where they differ by up to 1.37 eV, or 55% of its mean size."}}, "decomposition_in_the_gas": {"method": "Single points in Gaussian bases in our DFT code, on PBE0-D3(BJ) structures, for the single steps that a search with the learned potential OrbMol-v2 found likeliest. Saddles have transition-state theory's rates, and bonds that break without one a ceiling, from rejoining at every collision. The rates are for 10 Pa of the vapour in 100 Pa of N2, and are forward ones alone, so less is lost where the products rejoin. Surfaces, chains and routes of several steps aren't counted, and can be far faster. Against 5 measured rates of silanes' and aluminium alkyls' eliminations at high pressure, the rates were off by a mean factor of 18.1 in ωB97M-V, 19.8 in PBE0-D3(BJ) and 86.0 in r²SCAN-D4. As free-energy barriers, in ωB97M-V, 8 differences between them of over 0.2 eV (0.68 on average) were 29% off, and 100% had the right sign. So ωB97M-V missed our pass mark (tenfold, with differences under 50% off and 85% right in sign). No transition metal's rate was checked, nor the slowing at low pressure. These rates aren't in the simulation.", "WCl6": {"fastest_at_400_°C": "WCl6 → WCl5 + Cl", "log10 of a ceiling on the calculated channels' forward rate per second at 200, 300 and 400 °C": {"ωB97M-V": [-2.4, 0.5, 2.3], "PBE0-D3(BJ)": [-5.5, -1.7, 0.7], "r²SCAN-D4": [-8.5, -4.0, -1.0], "ωB97M(2)": [-4.7, -1.1, 1.1], "CCSD(T)": [-3.7, -0.4, 1.6]}}, "Al(CH3)3": {"fastest_at_400_°C": "Al(CH3)3 → Al(CH3)2 + CH3", "log10 of a ceiling on the calculated channels' forward rate per second at 200, 300 and 400 °C": {"ωB97M-V": [-21.6, -14.8, -9.9], "PBE0-D3(BJ)": [-18.9, -12.6, -8.1], "r²SCAN-D4": [-17.6, -11.4, -7.1], "ωB97M(2)": [-21.1, -14.3, -9.6], "CCSD(T)": [-20.3, -13.7, -9.0]}}}}, "simulated_growth": {"about": "Simulated every 25 °C. Growth is the metal's atoms a nm² in the last cycle, and counts from 0.15. It's unlimited, as in chemical vapour deposition, if it's over 30 or if a dose of the precursor by itself still deposits over a quarter as much after 200 to 1,900 s of it, on the shared steps, which lack any traps or routes that this cycle's add. That deposit may then still be changing, by tenfold or more. What one reactant deposits otherwise is named at about that share, and etching is a net loss of the metal. Such rates assume an endless supply of gas. Self-limited growth needn't be saturated, since the cycle may clear the residues that stop a reactant by itself. A window is where growth is self-limited, the metal's share of the deposit is within 9 at.% of the film's, the precursor doesn't go on depositing with its residues, and no foreign solid is named. One is named only if it's favoured at the end of every dose (in unlimited growth, of the precursor's), among the elements and the incomplete set of compounds, nearly all binary, that were calculated. The face also has to hold over one atom a nm² of each of its foreign elements, even if only in whole ligands, so a solid may be favoured within a window too. Of several, the one that gains most for each of its atoms is named, though another may be more stable. All four functionals put every checked deposition from a halide, a carbonyl or RuO4 too far uphill, by about half of its enthalpy's mean size, so a lack of growth, or etching, may be false even where they agree.", "doubt": "WCl5 leaves as fast as its vapour pressure in the model allows at 50 °C in optB88-vdW. That rate is an upper bound, and the pressure can be several powers of ten off, so any etching, onset or end of growth there is unsure.", "rev-vdW-DF2": {"outcomes": {"50 to 650 °C": "no growth of W, with solid C favoured"}, "°C": [100, 150, 200, 250, 300, 350, 400], "W in a cycle": [0, 0, 0, 0, 0, 0, 0], "W from the precursor alone": [0, 0, 0, 0, 0, 0, 0], "at_400_°C_where_the_cycles_give_no_growth": {"left_on_each_nm2": {"C2*": 7.0, "Al(CH3)*": 3.2, "AlCl*": 0.67, "Al(CH3)Cl*": 0.34}}}, "r²SCAN+rVV10": {"outcomes": {"50 to 650 °C": "no growth of W, with solid C favoured"}, "°C": [100, 150, 200, 250, 300, 350, 400], "W in a cycle": [0, 0, 0, 0, 0, 0, 0], "W from the precursor alone": [0, 0, 0, 0, 0, 0, 0], "at_400_°C_where_the_cycles_give_no_growth": {"left_on_each_nm2": {"C2*": 7.0, "Al(CH3)*": 6.2, "Al(CH3)3Cl*": 0.6, "Al*": 0.45}}}, "optB88-vdW": {"outcomes": {"50 to 650 °C": "no growth of W, with solid C favoured"}, "°C": [100, 150, 200, 250, 300, 350, 400], "W in a cycle": [0, 0, 0, 0, 0, 0, 0], "W from the precursor alone": [0, 0, 0, 0, 0, 0, 0], "at_400_°C_where_the_cycles_give_no_growth": {"left_on_each_nm2": {"C2*": 7.0, "Al(CH3)*": 4.0, "AlCl*": 0.84, "Al(CH3)Cl*": 0.21}}}, "RPBE": {"outcomes": {"50 to 650 °C": "no growth of W, with solid C favoured"}, "°C": [100, 150, 200, 250, 300, 350, 400], "W in a cycle": [0, 0, 0, 0, 0, 0, 0], "W from the precursor alone": [0, 0, 0, 0, 0, -0.012, -0.24], "at_400_°C_where_the_cycles_give_no_growth": {"left_on_each_nm2": {"C2*": 7.0, "Al(CH3)*": 2.4, "Al*": 0.89}}}, "rev-vdW-DF2, if every adsorbate crowds every other": {"50 to 150 °C": "no growth of W, with solid WCl4 favoured", "175 to 275 °C": "no growth of W, with solid WCl3 favoured", "300 to 500 °C": "no growth of W", "525 to 650 °C": "no growth of W, with solid WC favoured"}, "rev-vdW-DF2, if a metal atom can join or leave the film with one halogen, as at a kink": {"50 to 650 °C": "no growth of W, with solid C favoured"}}, "one_simulated_cycle": {"about": "Cycle 100 of rev-vdW-DF2's simulation at 400 °C, on each nm². Only the largest amounts are given.", "doses": [{"dose": "WCl6", "gases_given_off_less_taken_up": {"WCl6(g)": -0.074, "WCl5(g)": 0.074, "Al(CH3)2Cl(g)": 0.074}, "left_after_its_purge": {"C2*": 7.0, "Al(CH3)*": 3.2, "AlCl*": 0.68, "Al(CH3)Cl*": 0.34, "Al(CH3)3Cl*": 0.26, "Al*": 0.2}}, {"dose": "Al(CH3)3", "gases_given_off_less_taken_up": {"Al(CH3)3(g)": -0.081, "CH3(g)": 0.079}, "left_after_its_purge": {"C2*": 7.0, "Al(CH3)*": 3.2, "AlCl*": 0.67, "Al(CH3)Cl*": 0.34, "Al(CH3)3Cl*": 0.26, "Al*": 0.2}}], "atoms_still_piling_up_in_each_cycle": {"H": 0.025, "C": 0.0084}}, "simulated_window_up_to_400_°C": {"rev-vdW-DF2": "none", "r²SCAN+rVV10": "none", "optB88-vdW": "none", "RPBE": "none", "agreement": "No functional has one.", "rev-vdW-DF2, if every adsorbate crowds every other": "none", "rev-vdW-DF2, if a metal atom can join or leave the film with one halogen, as at a kink": "none"}}